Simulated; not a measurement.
{"formula": "Cs2DyCl5", "space_group": "Pnma", "property": "band gap", "method": {"name": "HSE06, without phonons or spin–orbit coupling", "program": "our DFT code"}, "notes": ["Real 4f levels can lie within the gap, and absorb light below it.", "The remaining notes are on the crystal's structure and ground state.", "Dy is calculated as trivalent, with its 4f electrons held in the core, so their moment and levels are left out. Its PAW file is pslibrary's, regenerated with an added f projector that was set by agreement with VASP."], "values": {"band_gap_eV": 6.15, "gap_type": "direct", "valence_top_at": "Γ", "conduction_bottom_at": "Γ", "least_direct_gap_eV": 6.15}, "structure": {"cell": {"a": 9.359, "b": 7.399, "c": 15.139}, "sites": [["Cs", "4c", 0.029, 0.25, 0.2087], ["Cs", "4c", 0.3299, 0.25, 0.9157], ["Dy", "4c", 0.3162, 0.25, 0.5668], ["Cl", "4a", 0, 0, 0], ["Cl", "4c", 0.205, 0.25, 0.4075], ["Cl", "4c", 0.4837, 0.25, 0.7029], ["Cl", "8d", 0.1577, 0.5093, 0.6204]], "relaxed_in": "r²SCAN+rVV10", "starting_structure": "a measured one from the Crystallography Open Database"}, "ground_state": {"method": "r²SCAN+rVV10", "program": "our DFT code", "energy_above_hull_meV_per_atom": 0, "band_gap_eV": 5.28, "magnetic_order_without_4f_moments": "none"}, "notes_on_the_results": {"on_the_method": {"known_error": "In our tests on 19 halides to which it gave over 6 eV, HSE06 was 2 eV narrower than the measured gap on average."}}, "run_times": {"this_property": ["Our DFT code, HSE06 single point with band energies (32 atoms, 4 k-points, bands at 6 k-points): 4.5 min on 32 vCPUs (AMD EPYC)."]}}